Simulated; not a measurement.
{"film": "amorphous In–Ga oxide (In:Ga = 3:1)", "defect": "an oxygen vacancy", "method": "Plane-wave PAW DFT in VASP 6.6.1, with the potentials In_d, Ga_d_GW, Zn, O and H, at 450 eV, in a periodic amorphous cell of about 72 metal atoms, made self-consistent at the one k-point (¼, ¼, ¼). Each run begins with a rough one in PBEsol, which in a charged cell gives a BRMIX warning, as it starts from neutral atoms. Every run is a single point at a structure that r²SCAN relaxed in our DFT code, in a cell that a learned potential had quenched. A defect's structure is a minimum from a search about one site. It needn't be the lowest there, nor its charge the stable one. The cell has one defect for about 100 O, and a uniform background cancels any charge. Its O are matched to the perfect film's by the least movement, which also names any vacant site, and a distance from the defect is from the nearest of that site and its H. r²SCAN and LAK are meta-GGAs, and HSE06 is a screened hybrid. A quadrupole coupling, as NMR sees it, is C_Q = eQV_zz/h, where V_zz is the largest principal value in size of the electric field gradient at the nucleus, with the atoms at rest and no spin. η is that tensor's asymmetry, from 0 to 1, and near 1 the sign of C_Q means little. Q is 2.85783 for ²H, −25.58 for ¹⁷O, 772 for ¹¹⁵In, 107 for ⁷¹Ga and 122 for ⁶⁷Zn, in mb (Pyykkö, Mol. Phys. 116, 1328, 2018), the last good to 8%. The cores are frozen, so their polarisation is left out. The atoms described are any H, any hydroxyl's O, the nearest metal to any H on metal and, where electrons are trapped, the nearby metal or pair of metals whose spheres gain most s electrons in r²SCAN. Beside an H, those must also match the metals that hold the electrons in our DFT code. If that leaves no O or no metal, the most changed one is added, which is that within 4 Å whose 1s level the defect moves most, up or down. In, Ga and Zn count as bonded to O within 2.65, 2.35 and 2.5 Å, and to H within 2.45, 2.2 and 2.25, and H to O within 1.3.", "film's_making": "The film is modelled by 8 cubic, periodic and stoichiometric cells of 180 atoms, with no surface and no hydrogen of their own. A learned potential cooled each from a melt, at 10 K/ps from 1,900 to 700 K, at no pressure. r²SCAN relaxed the cells to zero pressure, though a cube keeps a shear stress of about 1 GPa, and aged them: it put a vacancy (neutral, and +2) or a proton at each O, or a hydride beside each metal atom, relaxed, undid that and relaxed again, and kept any form that was over 0.04 eV lower with no O–O or metal–metal bond. A wider search can still find lower ones. A sputtered or ALD film isn't made so, and its structure may differ.", "known_errors": "Against PySCF's r²SCAN with all electrons in 11 small molecules, the gradients at In, Ga and Zn were on average 10 to 12% too small with the usual potentials, and 2 to 4% with semicore ones, which free the next s and p shells. With either they were about 4% too small at O, and 3% too large at H. In four cells of amorphous InGaZnO₄, semicore potentials raised In's by 10%, Ga's by 9% and Zn's by 4%. No value here is corrected for that. In five defects' cells with the usual potentials, a cutoff of 600 eV or four k-points moved an element's in r²SCAN by under 1% on average. No larger cell was tried, and no second code has repeated a film.", "lab_check": "Against seven measured couplings of Zn, Ga and O in crystalline oxides and hydroxides, r²SCAN's median miss was 20%, which misses our bar of 15%, LAK's 20% and HSE06's 18%. r²SCAN's were 20 to 26% too small at three Ga, 43% at the one Zn, and up to 17% too large at three O. With semicore potentials, which we tried afterwards, its median miss was 18%. We found none at In or H, or in a film.", "series": "Quadrupole couplings: oxygen vacancies in amorphous In–Ga oxide (In:Ga = 3:1)", "cell": {"name": "cell 3, site 103", "atoms_with_no_defect": "In54 Ga18 O108", "side_Å": 13.35, "film's_density_g/cm³": 6.51}, "charge": "0", "metals_about_the_vacant_site_in_the_perfect_film": "In4", "atoms_within_4_Å_of_the_defect_or_described_below,_by_their_numbers_in_this_cell,_xyz_in_Å": "the vacant site: 0.00 0.00 0.00; In 10: 1.84 0.31 -0.12; O 87: -1.93 0.56 -0.40; In 51: -0.40 0.54 -1.94; In 27: -1.42 0.58 1.69; O 104: 0.02 -0.73 2.28; O 81: -0.09 2.15 1.66; O 127: -0.40 -1.64 -2.43; In 14: 0.52 -2.60 1.46; O 113: 1.79 -2.49 -0.16; O 159: -0.16 2.74 -1.66; Ga 57: -3.12 -0.82 -0.12; O 152: 1.47 0.44 -3.03; O 124: -2.88 -1.05 1.66; O 111: 2.89 1.30 1.59; In 39: -0.75 3.49 0.23; O 166: -0.77 -3.51 0.08; In 45: 0.59 -3.33 -1.66; O 177: 2.94 2.16 -0.93; O 106: 3.85 -0.47 -0.56; O 174: 2.55 -1.81 2.42", "about_this_form": ["In r²SCAN this form's highest filled level lies over the conduction edge or within 0.3 eV of it, so in a larger cell the band may take its electrons."], "nuclei": [{"nucleus": "¹⁷O of atom 152", "is": "the most changed O within 4 Å", "neighbours_(and_how_many_O_each_metal_has)": "Ga at 1.81 Å (4 O), In at 2.12 Å (5 O), In at 2.16 Å (5 O)", "from_the_defect_Å": 3.39, "in_the_perfect_film": "Ga at 1.85 Å (4 O), In at 2.19 Å (5 O), In at 2.21 Å (6 O), In at 2.34 Å (5 O)", "moved_from_there_Å": 0.56, "in_the_perfect_film_in_r²SCAN": {"C_Q_MHz": 2.68, "η": 0.65}, "C_Q_MHz": {"r²SCAN": 5.26, "LAK": 4.85, "HSE06": 5.57}, "η": {"r²SCAN": 0.23, "LAK": 0.26, "HSE06": 0.22}}, {"nucleus": "¹¹⁵In of atom 10", "is": "a metal with a share of the trapped electrons", "neighbours": "O at 2.20, 2.24 and 2.30 Å; nearest metal In at 2.89 Å", "from_the_defect_Å": 1.87, "in_the_perfect_film": "O at 2.03, 2.06, 2.21, 2.31, 2.33 and 2.36 Å; nearest metal Ga at 2.93 Å", "moved_from_there_Å": 0.38, "s_electrons_gained_in_r²SCAN": 0.26, "in_the_perfect_film_in_r²SCAN": {"C_Q_MHz": -367, "η": 0.05}, "C_Q_MHz": {"r²SCAN": -351, "LAK": -370, "HSE06": -373}, "η": {"r²SCAN": 0.35, "LAK": 0.33, "HSE06": 0.34}}], "other_atoms_within_4_Å": {"columns": "the atom (and its neighbours), its distance from the defect in Å, C_Q in MHz in the perfect film in r²SCAN, the same here in r²SCAN, LAK and HSE06, and η here in r²SCAN", "rows": ["O 87 (In2Ga, was In3Ga) 2.05 1.87 3.26 2.93 3.53 0.37", "In 51 (5 O) 2.05 -259 105 103 111 0.48", "In 27 (5 O, was 6 O) 2.28 202 119 118 122 0.82", "O 104 (In2Ga, was In3Ga) 2.39 1.35 4.23 3.90 4.46 0.25", "O 81 (In3) 2.71 4.20 4.71 4.36 5.09 0.56", "O 127 (In3) 2.96 4.51 4.91 4.52 5.19 0.68", "In 14 (5 O, was 6 O) 3.02 -184 -307 -303 -325 0.82", "O 113 (In3, was In4) 3.08 2.96 3.68 3.42 4.13 0.48", "O 159 (In4) 3.21 3.02 2.52 2.28 2.66 0.42", "Ga 57 (4 O, was 5 O) 3.23 -27.6 13.6 13.7 14.5 0.97", "O 124 (In2Ga) 3.48 -3.00 -4.05 -3.86 -4.17 0.53", "O 111 (In4) 3.54 2.76 1.76 1.74 1.85 0.41", "In 39 (5 O, was 6 O) 3.58 205 264 260 277 0.34", "O 166 (In2Ga) 3.60 3.79 4.36 3.99 4.61 0.84", "In 45 (5 O) 3.76 -177 247 248 263 0.81", "O 177 (In3Ga) 3.76 2.18 2.25 2.14 2.47 0.66", "O 106 (In3) 3.92 3.73 3.88 3.61 4.16 0.41", "O 174 (In4, was In3) 3.96 4.58 3.32 3.11 3.50 0.39"]}, "run_times": ["r²SCAN ground state, with core levels and field gradients, in VASP, 2 runs (179 to 180 atoms): 660 to 662 s each on 16 vCPUs (Intel Xeon).", "LAK ground state, with core levels and field gradients, in VASP (179 atoms): 907 s on 16 vCPUs (AMD EPYC).", "HSE06 ground state, with core levels and field gradients, in VASP (179 atoms): 3,266 s on 16 vCPUs (Intel Xeon)."]}